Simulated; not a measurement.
{"formula": "In6WO12", "space_group": "R-3", "property": "point defect", "of": {"defect": "Nb on W's site"}, "method": {"name": "r²SCAN supercell at one k-point, searched from several starting structures in PBEsol, relaxed in VASP, given its energies by single points in our DFT code, corrected for its size, and set against HSE06's band edges, with VASP's changes of energy in a larger supercell of 152 atoms", "program": "VASP 6.6.1 for the supercells' structures, with our DFT code for their energies, our DFT code for the band edges and the permittivity, and pydefect 0.10.1 for the correction", "known_error": "Twenty-four acceptors' levels were 0.26 eV from measured ones on average, and mostly too deep; formation energies were 0.5 eV off for Schottky and Frenkel pairs, nearly all in halides, and a like calculation of neutral oxygen vacancies was 0.8 eV off; those tests had no larger supercell, with which 21 acceptors' error fell from 0.22 to 0.16 eV. All those tests but the oxygen vacancies' had VASP's energies for the supercells, and not our DFT code's. The cells weren't relaxed again in our DFT code, which would usually change the energies only slightly."}, "notes": ["Charges from +1 to −1 were calculated, in a supercell of 76 atoms whose images lie 9.5 Å apart. There, at one mean-value k-point, away from Γ, VASP relaxed twelve defect structures with PBEsol, and then, with r²SCAN, the best at each charge that the defect held. A relaxation stops, often at its first step in the second functional, once it is predicted to gain under 4 meV more in the first or 8 meV in the second, and that gain is counted. One that runs out of steps may have up to 50 meV left. The size correction (after Kumagai and Oba) uses a static permittivity of 18 to 45 by axis.", "Where Nb has a partly filled d or f shell, its levels are less sure, since r²SCAN misplaces such a shell.", "This Nb has no valence electron left to give once the defect's charge is −1, so at +1 the further holes are on the host's atoms. Only the nearest neighbours are listed, so longer bonds may be left out. In such a compound of W, HSE06's gap may be too wide as well as too narrow, and the levels' depths err with it. The edges' error also passes into the formation energies of charged states, and of those with a shallow or localised carrier.", "The remaining notes are on the crystal's structure and ground state.", "The gap in r²SCAN is typically 20 to 30% too narrow, by our tests."], "structure": {"cell": {"a": 9.517, "c": 8.951}, "sites": [["In", "18f", 0.0331, 0.2492, 0.6442], ["W", "3a", 0, 0, 0], ["O", "18f", 0.0167, 0.1766, 0.8813], ["O", "18f", 0.0193, 0.2186, 0.3945]], "relaxed_in": "r²SCAN", "starting_structure": "a measured one from the Crystallography Open Database"}, "values": {"host_band_gap_eV": 3.7, "stable_charges": [1, -1], "transition_levels": [{"charges": "+1/-1", "above_valence_band_eV": 1.16, "below_conduction_band_eV": 2.54}], "formation_energy_with_fermi_level_at_valence_band_top_eV": {"+1": null, "-1": 3.2}, "formation_energy_with_fermi_level_in_mid_gap_eV": 1.35, "growth_for_these_energies": {"favours_the_defect": "most", "chemical_potentials_from_elements_at_0_K_eV": {"Nb": -7.68, "W": -5.96}, "in_equilibrium_with": ["the phases into which the crystal would decompose, in its place", "O₂ gas at 1000 K and 1 bar", "solid In₂O₃ from the Materials Project", "solid In₂WO₆ (structure by analogy)", "solid InNbO₄ from the Materials Project"]}}, "ground_state": {"method": "r²SCAN", "program": "our DFT code", "energy_above_hull_meV_per_atom": 7, "magnetic_order": "none"}, "notes_on_the_results": {"notes": ["Aligned by the mean electrostatic potential, HSE06's valence-band top lies 0.75 eV below r²SCAN's, and its conduction-band bottom 0.24 eV above r²SCAN's, whose gap is 2.71 eV with the supercell's settings. These values leave out spin–orbit coupling, which hardly changes the ground state's gap. Unless it is said below, a deep level stays put while those edges move, so its depth changes by that edge's shift.", "The formation energies and levels are from single points in our DFT code with r²SCAN, at the same k-point, on the structures that VASP relaxed: the perfect cell's and the defect's at charges of +1 and −1, and also as the trapped hole distorts it. The elements' energies are our DFT code's too, as the chemical potentials are. The structures, the spins, the orbitals that decide which states count, the changes in the larger supercell and the relaxation that follows a capture are VASP's. So are r²SCAN's own gap and band edges above.", "With r²SCAN, VASP also relaxed the states that are stable or nearly so in a larger supercell, of 152 atoms whose images lie 12.5 Å apart, and corrected them likewise. That changed their energies by +0.05 eV at +1, −0.01 eV at 0 with the hole trapped and +0.05 eV at −1. The results include those changes, while the structures, the relaxation that follows a capture and any other state's energy are the first cell's. Counting from the valence-band top, the first cell alone gave (+1/−1) at 1.16 eV.", "The level (+1/−1) takes more than one electron at once (negative U), and there the charge 0 lies 0.17 eV higher with its hole self-trapped (and its self-interaction taken out).", "At a charge of −1, it has 6 O at 2.02 Å, where W had 6 O at 1.93 Å. At a charge of +1, it has 6 O at 1.89 to 2.12 Å, where W had 6 O at 1.93 Å, and lies 0.3 Å off the site, and 2 O atoms have moved 0.7 to 0.8 Å off their sites, and two O have formed a bond of 1.50 Å.", "These energies put the crystal 7 meV per atom above its competing phases of other formulas, which is within the functional's error, so it is taken as level with them, which narrows the chemical potentials' range or fixes them.", "The following capture's numbers are only for information, and aren't settled, since one of its two states is never stable. At a charge of 0 the defect can capture an electron from the conduction-band bottom, which frees 2.71 eV. The atoms then move, by 3.3 amu^½ Å in mass-weighted distance, and give 1.21 eV to phonons, so the emission peaks at 1.50 eV. Of that relaxation, 0.36 eV is the correction for the cell's size, mostly for the ions' polarisation beyond it. The motion and its forces are only those within the cell. By the forces that set off that motion, the phonons' mean energy is 48 meV, and so the Huang–Rhys factor is 25. That makes the band 0.57 eV wide at half its height in the cold, and 0.67 eV at 300 K. The two states' parabolas cross 0.46 eV up, which is the classical barrier to capture without light. Any error in HSE06's gap passes into these energies. This capture is at the level (0/−1), 0.99 eV above the valence-band top and 2.71 eV below the conduction-band bottom. That isn't among the levels above, since the state at a charge of 0 misses being stable by 0.17 eV where it comes nearest. In that state the hole traps itself. 73% of its orbital is on one O, with 6% on another O nearby. The first O's bond to Nb, of 2.02 Å, lengthens by 0.18 Å, and its 2 bonds to In, of 2.17 to 2.27 Å, lengthen by 0.03 Å.", "With the Fermi level at the valence-band top, the formation energy is 2.21 eV at a charge of 0. By these runs that charge is never stable.", "O₂ is taken as no richer than at 1000 K and 1 bar, and all else is at 0 K. With the Fermi level less than 0.50 eV below the conduction-band bottom its energy is below zero, so it would form until it had pushed the Fermi level back.", "With two or more holes, this defect may have a lower structure than the search found, since two O atoms can then bond, and not every pair was tried. So the values that this is likeliest to change aren't given, and the others are for the structures that were found."]}, "run_times": {"this_property": ["Our DFT code, r²SCAN single point, 5 runs: from 5 s (19 atoms, 54 k-points) to 57 s (76 atoms, 1 k-point) on 4 vCPUs (Intel Xeon), summing to 3.2 min.", "Our DFT code, HSE06 single point with band energies (19 atoms, 54 k-points, bands at 2 k-points): 58 s on 16 vCPUs (AMD EPYC).", "Our DFT code, r²SCAN single point with band energies, 2 runs (19 atoms, 100 k-points): 14 s (bands at 4 k-points) and 46 s (bands at 14 k-points) on 4 vCPUs (Intel Xeon).", "Our DFT code, r²SCAN DFPT Γ-point phonons, permittivity and Born charges with their ground state (19 atoms, 81 k-points, further k-points of its own for the field's response): 52 s on 16 vCPUs (AMD EPYC).", "pydefect, finite-size charge corrections, 20 runs: 2 to 7 s each on 4 vCPUs, summing to 59 s.", "Its runs, timed or not, include those on the perfect crystal, and any on an element, but not those behind its hull of competing phases."]}}